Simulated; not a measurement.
{"formula": "HfTeS4", "space_group": "C2/m", "property": "band gap", "method": {"name": "HSE06, without phonons or spin–orbit coupling, but for the values that name the coupling", "program": "dft", "known_error": "In our tests on 150 semiconductors to which it gave 1 to 4 eV, HSE06 missed the measured gap by 0.3 eV on average, and was up to about 1 eV too narrow in ionic ones."}, "notes": ["The change that spin–orbit coupling makes to the gap is from HSE06 made self-consistent with it.", "In our tests on 16 gaps under 4 eV, HSE06 with the coupling was 0.2 eV narrower than measured on average, and it can be 1 eV narrower in an ionic crystal.", "Coordinates of k are in the reciprocal axes of the conventional cell."], "structure": {"cell": {"a": 13.364, "b": 3.699, "c": 6.54, "beta": 118.66}, "sites": [["Hf", "2a", 0, 0, 0], ["Te", "2d", 0, 0.5, 0.5], ["S", "4i", 0.1262, 0, 0.8047], ["S", "4i", 0.3786, 0, 0.7204]], "relaxed_in": "r²SCAN+rVV10", "starting_structure": "a calculated one from the Alexandria database"}, "values": {"band_gap_eV": 1.42, "gap_type": "indirect", "valence_top_at": "zone-boundary point k = (0, 0, 0.5)", "conduction_bottom_at": "zone-boundary point k = (1, 0, 0)", "least_direct_gap_eV": 1.48, "least_direct_gap_at": "zone-boundary point k = (0, 0, 0.5)", "band_gap_with_spin_orbit_eV": 1.32, "least_direct_gap_with_spin_orbit_eV": 1.35}, "ground_state": {"method": "r²SCAN+rVV10", "program": "dft", "energy_above_hull_meV_per_atom": 72, "band_gap_eV": 1.13, "band_gap_with_spin_orbit_eV": 1.03, "magnetic_order": "none"}, "run_times": {"this_property": ["HSE06 single point with band energies (6 atoms, 108 k-points, bands at 4 k-points): 19 s on 16 vCPUs (AMD EPYC).", "HSE06 single point with band energies (6 atoms, 36 k-points, bands at 1 k-point): 8 s on 16 vCPUs (AMD EPYC).", "HSE06+SOC single point with band energies (6 atoms, 36 k-points, bands at 1 k-point): 44 s on 16 vCPUs (AMD EPYC).", "Together these used 19 vCPU-minutes."]}}